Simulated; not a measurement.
{"formula": "LaPS4", "space_group": "I4_1/acd", "property": "large polarons", "method": {"name": "r²SCAN+rVV10, by Fröhlich's model and Feynman's solution of it, from the band masses, the Born charges and the vibrations at Γ, with the response to a field in r²SCAN", "program": "dft", "known_error": "In our tests on six simple semiconductors and halides, the electrons' coupling lay within 20% of the value that follows from measurements in five (listed by Devreese, arXiv:cond-mat/0004497) and was half of it in CuCl (whose measured phonon we took from memory), and holes, edges of d or f bands and compounds of Pb, Bi or Po weren't tested."}, "notes": ["Masses are in electron masses, at the polar phonons' energy from each band edge, and α is the Fröhlich coupling. The model leaves out short-range forces, which can trap a carrier whatever its α.", "Here k is in the reciprocal vectors of the cell that is given.", "The remaining notes are on the crystal's structure and ground state.", "The gap in r²SCAN+rVV10 is typically 20 to 30% too narrow, by our tests."], "caution": "The crystal's structure or ground state is in some doubt; see the notes after the results.", "values": {"electron_frohlich_coupling": 2.94, "electron_polaron_binding_meV": 93, "electron_polaron_mass_m_e": 5.5, "hole_frohlich_coupling": null, "hole_polaron_binding_meV": null, "hole_polaron_mass_m_e": null, "mean_longitudinal_polar_phonon_meV": 30}, "structure": {"origin_choice": 2, "cell": {"a": 11.003, "c": 19.516}, "sites": [["La", "8a", 0, 0.25, 0.375], ["La", "8b", 0, 0.25, 0.125], ["P", "16e", 0.0363, 0, 0.25], ["S", "32g", 0.0703, 0.0017, 0.8356], ["S", "32g", 0.095, 0.112, 0.0018]], "relaxed_in": "r²SCAN+rVV10", "starting_structure": "a calculated one from the Materials Project"}, "ground_state": {"method": "r²SCAN+rVV10", "program": "dft", "energy_above_hull_meV_per_atom": 0, "magnetic_order": "none"}, "notes_on_the_results": {"notes": ["ε∞ is 5.23 and ε₀ is 9.53, and 1/ε∞ − 1/ε₀, as a mean over directions, is 0.0860. The longitudinal polar modes that screen most lie between 19 and 72 meV. One mean stands for them only roughly.", "Electrons, at a point near k = (0.33, 0, 1): the conductivity mass is 2.7, and α uses ⟨√m⟩² = 2.4. Summed over the polar modes, α is 2.94, and with a mean phonon of 30 meV the length √(ħ/2mω) is 7.2 Å. The polaron is bound by 93.0 meV, and its mass is 5.5. With the band's anisotropy, the coupling adds to the polaron's mass, to first order, as α = 3.30 would in a round band. By direction and band, the masses run from about 1.2 to 4.3 or more, so one mass stands for them only roughly. The band is no ellipsoid, and by a rough estimate its warping could change the polaron's mass by a tenth to a fifth.", "Holes, at a point near k = (0, 0, 0.22): the conductivity mass is 2.5, and α uses ⟨√m⟩² = 2.5, over 2 bands. Summed over the polar modes, α is 2.97, and with a mean phonon of 30 meV the length √(ħ/2mω) is 7.1 Å. The polaron is bound by 94.1 meV, and its mass is 5.9. With the band's anisotropy, the coupling adds to the polaron's mass, to first order, as α = 3.93 would in a round band. The bands' mixing, which is left out, would make the polaron heavier. By direction and band, the masses run from about 0.89 to 33 or more, so one mass stands for them only roughly. The conductivity mass and the polaron's mass are unsure, since they depend on how the band is interpolated and averaged between the calculated directions. The band is no ellipsoid, and by a rough estimate its warping could change the polaron's mass by over a fifth. None of these numbers for the holes counts as a value, since in r²SCAN+rVV10 another valley, or a flat stretch of the band, lies within 0.05 eV of their edge, and the model leaves that out.", "Each band within 0.12 eV of an edge is calculated out to 0.4 Å⁻¹ from it, and interpolated smoothly between the calculated directions. The conductivity mass is from the carriers' mean squared speed in those bands, by Boltzmann's weights. Their kT is set to two fifths of the phonons' energy, so that a parabolic band's current would be carried at that energy.", "For the coupling and the range of masses, a band is taken as a parabola in each direction, which understates α and the polaron's mass where it flattens further out. Where it doesn't reach the phonons' energy, the parabola is fitted where it comes nearest to that, and is rough. In the coupling, a split-off band counts by its Boltzmann factor at 300 K, or is left out if it's over 0.04 eV away and flat in some direction. A polaron's mass is the conductivity mass times the factor that Feynman's whole solution gives for the ellipsoid that best fits its band.", "The remaining notes are on the crystal's structure and ground state.", "Learned potentials relaxed some other structures of this formula and put them higher, and DFT didn't calculate them, so one may still be lower."]}, "run_times": {"this_property": ["r²SCAN+rVV10 finite-difference Γ-point phonons with their ground state (48 atoms, 16 k-points): 7.1 min on 16 vCPUs (AMD EPYC).", "r²SCAN DFPT permittivity and Born charges with their ground state (48 atoms, 16 k-points, further k-points of its own for the field's response): 52 s on 16 vCPUs (AMD EPYC).", "r²SCAN+rVV10 single point with band energies, 4 runs (48 atoms, 2×2×2 k-mesh): from 11 s (bands at 1 k-point) to 89 s (bands at 98 k-points) on 16 vCPUs (AMD EPYC), summing to 2.9 min.", "Together these used 2.9 vCPU-hours."]}}